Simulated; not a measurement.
{"formula": "Y6PdBr10", "space_group": "P-1", "property": "Bader charges", "method": {"name": "r²SCAN+rVV10, with Bader's analysis of the density", "program": "our DFT code", "known_error": "In our tests on over 100 crystals, our DFT code's and VASP's mean charges of an element differed by 0.01 e in the median, and by about 0.3 e at most, in perchlorates, where our DFT code's match a calculation with all the electrons."}, "notes": ["Sites are numbered by element in the order of the structure's list, and are given only where an element's atoms differ by 0.05 e or more.", "A Bader charge is not an oxidation state: in a salt it's usually smaller, and in an alloy it also counts how the atoms share the space.", "Our own script averages the atoms' charges, and gives any maximum of the density on a bond between two like atoms of a non-metal or metalloid to those atoms."], "caution": "The crystal's structure or ground state is in some doubt; see the notes after the results.", "values": {"mean_charges_e": {"Y": 1.81, "Pd": -3.11, "Br": -0.77}, "charges_of_unlike_sites_e": {"Br1": -0.78, "Br2": -0.77, "Br3": -0.78, "Br4": -0.73, "Br5": -0.81}, "mean_basin_volumes_Å3": {"Y": 16.3, "Pd": 37.6, "Br": 38.4}}, "structure": {"cell": {"a": 7.213, "b": 9.058, "c": 9.062, "alpha": 108.76, "beta": 97.17, "gamma": 106.13}, "sites": [["Y", "2i", 0.0227, 0.6912, 0.9009], ["Y", "2i", 0.1254, 0.0423, 0.7455], ["Y", "2i", 0.3742, 0.1437, 0.1847], ["Pd", "1a", 0, 0, 0], ["Br", "2i", 0.0898, 0.371, 0.8206], ["Br", "2i", 0.2016, 0.7288, 0.637], ["Br", "2i", 0.2673, 0.084, 0.4645], ["Br", "2i", 0.373, 0.4702, 0.2781], ["Br", "2i", 0.4479, 0.8182, 0.0881]], "relaxed_in": "r²SCAN+rVV10", "starting_structure": "a calculated one from the Materials Project"}, "ground_state": {"method": "r²SCAN+rVV10", "program": "our DFT code", "energy_above_hull_meV_per_atom": 14, "magnetic_order": "none"}, "notes_on_the_results": {"notes": ["The remaining notes are on the crystal's structure and ground state.", "In r²SCAN+rVV10, a gap as narrow as this crystal's is often half the real one, or less."]}, "run_times": {"this_property": ["Our DFT code, r²SCAN+rVV10 single point with Bader charges (17 atoms, 80 k-points): 26 s on 16 vCPUs (AMD EPYC)."]}}